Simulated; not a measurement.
{"formula": "KY(BH4)4", "space_group": "Cmcm", "property": "Seebeck coefficient against doping and temperature", "of": {"carriers": "electrons"}, "method": {"name": "Boltzmann equation at a constant relaxation time, on r²SCAN's bands with spin–orbit coupling", "program": "The DFT code and BoltzTraP2 26.3.1", "known_error": "In our only tests with gaps over 1 eV in r²SCAN, on three oxides and TiCoSb, whose gaps reach 2.2 eV, it fell short of all 14 measured coefficients, typically by a third. Our checks add no k-points between the lines that a note describes, so a value can occasionally be off by several times what they show, above all where many bands cross near an edge, as in a supercell."}, "notes": ["Each mass is that of one parabolic band with as many electrons and the same conductivity or Seebeck coefficient.", "The values without an axis are for grains of all orientations side by side.", "While one sign of carrier conducts, the coefficient depends on how the relaxation time changes with energy, and not on its length. The second set of values has scattering in proportion to the density of states, which in doped crystals missed measurements by more, nearly always falling short, and sometimes had the wrong sign.", "The highest power factor is sought among the dopings of 10¹⁷ to 10²¹ per cm³ that give the coefficient the carriers' own sign, and leave the Fermi level within 0.5 eV of the gap.", "Doping only moves the Fermi level in the static crystal's bands, which is crude at 10²¹ per cm³. Phonon drag and polarons are left out, and whether the crystal can be so doped or so heated isn't calculated.", "The remaining notes are on the crystal's structure and ground state.", "The gap in r²SCAN is typically 20 to 30% too narrow, by our tests."], "structure": {"cell": {"a": 8.332, "b": 12.536, "c": 9.647}, "sites": [["K", "4a", 0, 0, 0], ["Y", "4c", 0, 0.3638, 0.25], ["B", "8f", 0, 0.2552, 0.0373], ["B", "8g", 0.2403, 0.4817, 0.25], ["H", "8f", 0, 0.2055, 0.5686], ["H", "8f", 0, 0.3516, 0.013], ["H", "8g", 0.1456, 0.04, 0.25], ["H", "8g", 0.2206, 0.8868, 0.25], ["H", "16h", 0.1192, 0.2367, 0.11], ["H", "16h", 0.1561, 0.4971, 0.1473]], "relaxed_in": "r²SCAN", "starting_structure": "a calculated one from the Materials Project"}, "values": {"net_doping_per_cm3": [1e+18, 1e+19, 1e+20, 1e+21], "seebeck_coefficient_microvolt_per_K": {"300 K": [-613, -415, -223, -67], "600 K": [-693, -495, -298, -114], "900 K": [-735, -536, -339, -146]}, "seebeck_coefficient_with_scattering_by_density_of_states_microvolt_per_K": {"300 K": [-561, -364, -174, -35], "600 K": [-643, -445, -249, -69], "900 K": [-688, -490, -292, -100]}, "seebeck_coefficient_by_axis_microvolt_per_K": {"a": {"300 K": [-617, -419, -227, -70], "600 K": [-695, -497, -300, -111], "900 K": [-732, -534, -336, -139]}, "b": {"300 K": [-591, -393, -201, -43], "600 K": [-668, -469, -273, -94], "900 K": [-714, -516, -319, -130]}, "c": {"300 K": [-652, -453, -256, -86], "600 K": [-725, -526, -328, -138], "900 K": [-761, -563, -365, -169]}}, "conductivity_over_relaxation_time_1e18_per_ohm_m_s": {"300 K": [0.018, 0.17, 1.7, 14], "600 K": [0.014, 0.14, 1.4, 12], "900 K": [0.011, 0.11, 1.1, 8.9]}, "conductivity_over_relaxation_time_by_axis_1e18_per_ohm_m_s": {"a": {"300 K": [0.023, 0.23, 2.3, 20], "600 K": [0.02, 0.2, 1.9, 16], "900 K": [0.015, 0.15, 1.5, 12]}, "b": {"300 K": [0.02, 0.2, 1.9, 11], "600 K": [0.013, 0.13, 1.3, 8.9], "900 K": [0.0092, 0.092, 0.89, 6.8]}, "c": {"300 K": [0.0092, 0.093, 0.99, 11], "600 K": [0.01, 0.1, 1.0, 9.7], "900 K": [0.0087, 0.087, 0.87, 8.0]}}, "fermi_level_above_the_conduction_band_bottom_eV": {"300 K": [-0.12, -0.06, 0.0, 0.12], "600 K": [-0.3, -0.18, -0.06, 0.1], "900 K": [-0.51, -0.33, -0.15, 0.06]}, "conductivity_mass_in_electron_masses": {"300 K": [1.6, 1.6, 1.6, 2.0], "600 K": [2.0, 2.0, 2.0, 2.4], "900 K": [2.6, 2.6, 2.6, 3.1]}, "seebeck_mass_in_electron_masses": {"300 K": [2.5, 2.5, 2.5, 2.3], "600 K": [2.4, 2.4, 2.3, 2.1], "900 K": [2.2, 2.2, 2.1, 1.9]}, "highest_power_factor_over_relaxation_time_1e10_W_per_m_K2_s": {"300 K": 9.7, "600 K": 18, "900 K": 20}, "doping_at_that_power_factor_per_cm3": {"300 K": 2e+20, "600 K": 4e+20, "900 K": 6e+20}, "seebeck_coefficient_at_that_power_factor_microvolt_per_K": {"300 K": -155, "600 K": -176, "900 K": -186}, "gap_of_these_bands_eV": 6.51}, "ground_state": {"method": "r²SCAN", "program": "dft", "energy_above_hull_meV_per_atom": 6, "magnetic_order": "none"}, "notes_on_the_results": {"notes": ["The bands have a gap of 6.51 eV, against a gap of 6.52 eV without spin–orbit coupling.", "Within 0.3 eV of their bottom, the conduction bands have minima at the zone-boundary point k = (0, 1, 0) (one valley), at Γ (one valley, 0.02 eV higher) and at a point near k = (0, 0.6, 0) (2 valleys, 0.17 eV higher). Here k is in the reciprocal axes of the conventional cell. Valleys with a barrier of under 15 meV between them count as one. Where two bands cross, the interpolation can make the crossing look like a valley.", "The sums count the calculated bands' states within 1.2 eV of the band edges, with BoltzTraP2's limit on the Fermi function's argument (fd._FD_XMAX) set to 60. For the second set, our script finds the mean squared velocity at each energy in bins of 0.005 meV, on up to eight randomly shifted k-meshes.", "BoltzTraP2 interpolated the bands from 249 k-points that symmetry leaves distinct, and misses further points near the edges by about 1 meV. The crystal's lattice planes lie up to 9.6 Å apart, so each k-point near a band edge was put on a line of 12 across the zone, at right angles to those planes. As a check, the sums were repeated with lines of half as many, and with a Fourier series that is smoother from one line to the next, each time with other random shifts. That changes the given tables of Seebeck coefficients and conductivities by 5% or less, with a coefficient's size taken as at least 86 μV/K and at most 500."]}, "run_times": {"this_property": ["r²SCAN+SOC single point with band energies, 3 runs (44 atoms, 3×3×3 k-mesh): from 8 s (bands at 9 k-points) to 42 s (bands at 88 k-points) on 16 vCPUs, summing to 62 s.", "r²SCAN+SOC single point with band energies (44 atoms, 3×3×3 k-mesh, bands at 166 k-points): 3.8 min on 16 vCPUs (Intel Xeon).", "BoltzTraP2, band interpolation and Boltzmann transport, 3 runs (44 atoms, 29 bands): from 30 s (249 irreducible k-points) to 37 s (147 irreducible k-points) on 4 vCPUs (AMD EPYC), summing to 99 s.", "BoltzTraP2, band interpolation and search for valleys (44 atoms, 29 bands, 89 irreducible k-points): 2 s on 4 vCPUs (AMD EPYC).", "Together these used 83 vCPU-minutes."]}}